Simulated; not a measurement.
{"material": "amorphous SiO₂/largely crystalline HfO₂ with an oxide layer of 75% B and 25% Pm", "family": "dipole layers between amorphous silica and largely crystalline hafnia", "design": {"dopant": "B", "codopant": "Pm", "share": 25}, "added_cations_1e14_per_cm2": {"B": 5.44, "Pm": 1.81}, "method": "Learned potentials made this structure. NEP89 quenched the two films, and PET-MAD relaxed them, and then, with every mass set to 25 u, melted the middle of the stack at 5000 K, held it at 3200 K for 4.5 ps, cooled it to 1400 K in 9 ps and then to 100 K, and relaxed it. r²SCAN in our DFT code at 500 eV (PAW, Γ point, dipole correction) then relaxed it for up to 12 steps, towards 0.12 eV/Å. Atoms tagged 0 stayed where the potentials put them, and those tagged 2 moved as one body. The undoped stacks' and crystalline oxides' values were calculated beforehand in our DFT code, with the same PAW files. A threshold shift is the vacuum step of a blank, which is the same stack with a layer of HfO₂, less this stack's. The learned potential is poor for open 4f shells, so it melted La in place of Pm, and only the DFT relaxation tells the two apart. There Pm is trivalent, with its 4f electrons held in the core, so their levels are left out of the gap.", "check_against_measurements": "This method missed its check: for six elements, differences between mean shifts were 0.32 V off, where 0.25 was allowed and predicting no change gives 0.44. That supports a large change's direction, and not its size. The other quantities are unchecked. No measured shift was compared for B. No measured shift was compared for Pm.", "limits": "There is no silicon channel, gate metal or fixed charge, and the layer was put at the interface by hand. The potentials have no explicit long-range electrostatics. PET-MAD's energies favour large dipoles more than r²SCAN's do, so it probably exaggerates differences between layers. The slab's free faces can set its gap. The melt's height is fixed by an assumed volume for each oxide, which the added thickness mostly repeats.", "note": "This is one small glass. Its step scatters from glass to glass by 0.6 to 1.2 V, depending on the layer, so only the mean of many is a prediction. A state's shares are as our DFT code divides it among the atoms, and another division would give other shares.", "caution": "Some of these results are doubtful; see the notes after them.", "zero_of_the_shifts": "The blank only adds HfO₂ to HfO₂, which should shift nothing, yet its vacuum step lies 0.26 ± 0.05 V from that of the stack with no layer, for an unknown cause. So the zero of these shifts is unsure by about that much, and those from the blank were mostly more negative than the measured ones.", "threshold_shift_of_all_cells_V": {"mean": -0.311, "standard_error": 0.077, "cells": 128, "mean_from_the_stack_with_no_layer": -0.047}, "r2SCAN": {"vacuum_step_hafnia_less_silica_eV": -2.874, "slab_gap_eV": 3.366, "highest_filled_state_shares": {"O": 0.95, "Si": 0.03, "Hf": 0.0, "B": 0.0, "Pm": 0.01}, "lowest_empty_state_shares": {"O": 0.39, "Si": 0.0, "Hf": 0.6, "B": 0.0, "Pm": 0.0}, "threshold_shift_V": 1.958, "largest_force_left_eV_per_angstrom": 0.089, "dopants": {"B": {"effective_coordination_number": 2.95, "oxygen_bond_angstrom": 1.372, "share_of_its_oxygens_on_Si": 0.25, "share_of_its_oxygens_on_Hf": 0.56}, "Pm": {"effective_coordination_number": 4.42, "oxygen_bond_angstrom": 2.245, "share_of_its_oxygens_on_Si": 0.3, "share_of_its_oxygens_on_Hf": 0.5}}, "Si_O_Si_bridges": 43, "oxygens_on_one_Si": 10, "O_O_bonds": 0}, "structure_from_the_learned_potentials": {"cell_angstrom": [10.5, 10.5, 29.0], "elements": "O O O O O O O O O O Si O O Si O Si O Si Si Si O O Si O Si Si O O O O O O O O O Si Si Si Si O O O O Si Si Si Si O O O O O O Si O Si Si Si O Si Si O O O Si O O O O O O O O O Hf O O Hf O O O O Hf Hf O Hf Hf O O O O O O O Hf Hf Hf O O O Hf O O O O Hf O O O O O Hf Hf O O O O Hf O O O Hf Hf O O Hf Hf O O O Hf O Hf O O Hf Hf O Hf O Hf O O O O O B O O O O B B O O Pm O B Pm B O O O B", "tags": "11111101011001100110110011000111111010000000110010101101010001010100000021221212222211112112111112211221111222121222221121212211222221111121221111111111111111111111", "positions_angstrom": [[1.804, 4.734, 12.005], [3.516, 6.817, 12.469], [9.907, 10.308, 11.046], [1.504, 0.448, 9.68], [9.874, 4.495, 11.038], [1.104, 7.276, 18.498], [4.453, 9.65, 6.846], [8.223, 2.758, 14.061], [8.537, 1.467, 6.398], [8.918, 6.9, 10.918], [3.252, 5.375, 11.716], [7.376, 3.233, 5.084], [0.946, 4.693, 7.086], [2.91, 1.187, 12.561], [5.734, 10.465, 10.61], [6.876, 3.673, 9.008], [5.668, 2.308, 6.61], [5.642, 10.311, 12.238], [1.687, 1.952, 10.253], [7.638, 4.477, 6.126], [7.523, 4.729, 10.039], [6.957, 2.122, 9.519], [7.037, 1.801, 5.87], [3.736, 7.984, 8.905], [9.562, 2.997, 14.959], [0.007, 10.316, 9.564], [4.227, 7.091, 6.498], [0.634, 2.072, 6.678], [2.06, 8.692, 6.98], [10.028, 6.064, 13.135], [9.957, 0.026, 13.727], [3.563, 5.658, 10.124], [0.61, 2.386, 11.406], [3.05, 1.98, 11.126], [8.307, 8.103, 13.254], [10.15, 5.696, 7.11], [9.447, 7.4, 12.392], [1.544, 3.213, 7.416], [5.978, 0.838, 9.257], [6.539, 0.26, 5.493], [0.088, 8.867, 8.812], [5.784, 6.479, 8.475], [7.687, 3.846, 7.624], [4.573, 2.698, 7.735], [5.105, 7.27, 12.413], [4.626, 6.795, 9.579], [0.469, 8.68, 7.23], [9.09, 5.178, 5.985], [5.514, 7.228, 10.847], [5.279, 3.87, 8.65], [5.462, 8.768, 12.859], [10.352, 9.984, 6.454], [4.325, 0.522, 12.817], [0.239, 9.984, 12.446], [9.738, 0.863, 8.585], [0.42, 3.847, 12.091], [5.798, 6.813, 6.868], [8.98, 5.489, 10.133], [4.536, 1.378, 8.691], [9.944, 0.983, 6.984], [3.575, 8.362, 7.316], [0.283, 8.352, 12.35], [6.461, 5.6, 6.039], [1.765, 0.045, 12.457], [6.073, 9.755, 6.709], [6.913, 0.433, 12.948], [9.519, 5.755, 8.603], [6.605, 8.215, 6.557], [3.15, 3.108, 7.075], [6.627, 10.364, 8.125], [1.504, 2.949, 9.003], [10.481, 7.232, 6.713], [4.68, 1.413, 22.098], [9.788, 1.87, 16.134], [1.177, 8.134, 23.488], [1.175, 9.388, 21.905], [4.818, 2.671, 17.999], [6.426, 5.55, 22.387], [8.036, 1.757, 18.461], [1.18, 6.663, 22.1], [6.426, 4.175, 23.858], [8.173, 9.39, 21.905], [9.927, 5.552, 22.388], [4.679, 2.883, 23.489], [6.386, 0.001, 20.248], [1.438, 3.561, 19.72], [8.102, 9.536, 19.793], [9.452, 4.427, 15.777], [8.177, 6.666, 22.098], [2.988, 0.752, 15.568], [3.232, 7.829, 19.81], [1.18, 4.137, 21.908], [4.79, 5.432, 18.419], [0.859, 9.839, 18.134], [2.922, 6.328, 18.398], [9.974, 1.19, 18.229], [0.087, 5.775, 14.946], [2.929, 1.735, 23.915], [2.926, 4.176, 23.866], [1.991, 4.509, 17.839], [6.646, 6.318, 18.426], [9.922, 1.737, 23.915], [2.929, 6.987, 23.916], [6.378, 2.796, 20.095], [1.235, 2.03, 18.351], [6.654, 2.653, 17.414], [6.616, 5.36, 20.269], [6.426, 9.427, 23.863], [8.177, 1.418, 22.089], [4.677, 6.665, 22.096], [2.969, 10.308, 20.137], [9.924, 0.3, 22.388], [4.703, 3.824, 19.805], [6.426, 6.984, 23.914], [9.927, 6.986, 23.914], [4.683, 9.39, 21.903], [4.674, 4.138, 21.907], [2.926, 0.301, 22.388], [9.946, 2.907, 19.72], [6.027, 7.591, 16.979], [1.176, 1.413, 22.105], [4.846, 9.155, 19.865], [4.678, 8.134, 23.487], [6.564, 8.018, 19.632], [2.927, 9.428, 23.856], [8.177, 2.884, 23.484], [8.093, 3.707, 19.875], [10.173, 7.55, 15.741], [8.177, 4.142, 21.902], [6.432, 1.734, 23.912], [8.176, 8.135, 23.489], [9.925, 4.178, 23.859], [6.429, 0.298, 22.387], [1.892, 5.221, 15.597], [2.532, 2.959, 16.099], [1.466, 8.918, 19.87], [10.115, 8.246, 17.52], [3.647, 7.565, 17.01], [1.177, 2.886, 23.492], [7.419, 4.407, 17.965], [2.928, 5.548, 22.392], [9.922, 9.428, 23.86], [8.739, 9.713, 17.829], [4.782, 9.463, 17.846], [2.82, 5.195, 20.201], [4.427, 4.396, 12.313], [2.708, 1.956, 15.08], [9.758, 8.027, 19.998], [5.87, 6.069, 13.251], [0.103, 3.552, 13.72], [2.612, 2.268, 13.759], [5.473, 4.75, 13.125], [6.911, 2.88, 14.424], [9.797, 0.156, 20.183], [8.783, 6.771, 18.332], [3.17, 0.995, 17.782], [6.059, 3.758, 13.856], [4.825, 8.213, 17.174], [8.02, 9.904, 14.506], [2.124, 4.204, 16.453], [3.111, 2.612, 20.032], [6.512, 2.155, 15.535], [9.697, 5.554, 20.195], [9.446, 6.727, 19.576]]}, "structure_after_r2SCAN": {"cell_angstrom": [10.5, 10.5, 29.0], "elements": "O O O O O O O O O O Si O O Si O Si O Si Si Si O O Si O Si Si O O O O O O O O O Si Si Si Si O O O O Si Si Si Si O O O O O O Si O Si Si Si O Si Si O O O Si O O O O O O O O O Hf O O Hf O O O O Hf Hf O Hf Hf O O O O O O O Hf Hf Hf O O O Hf O O O O Hf O O O O O Hf Hf O O O O Hf O O O Hf Hf O O Hf Hf O O O Hf O Hf O O Hf Hf O Hf O Hf O O O O O B O O O O B B O O Pm O B Pm B O O O B", "tags": "11111101011001100110110011000111111010000000110010101101010001010100000021221212222211112112111112211221111222121222221121212211222221111121221111111111111111111111", "positions_angstrom": [[1.86, 4.814, 11.924], [3.565, 6.868, 12.464], [9.964, 10.35, 11.046], [1.533, 0.437, 9.645], [9.922, 4.542, 10.988], [1.27, 7.657, 18.194], [4.453, 9.65, 6.846], [8.425, 2.749, 13.865], [8.537, 1.467, 6.398], [8.882, 6.95, 10.83], [3.322, 5.428, 11.698], [7.376, 3.233, 5.084], [0.946, 4.693, 7.086], [2.955, 1.218, 12.508], [5.756, 10.491, 10.63], [6.876, 3.673, 9.008], [5.668, 2.308, 6.61], [5.676, 10.38, 12.254], [1.729, 1.936, 10.216], [7.638, 4.477, 6.126], [7.523, 4.724, 10.052], [6.959, 2.122, 9.516], [7.037, 1.801, 5.87], [3.736, 7.984, 8.905], [9.708, 3.127, 14.778], [0.028, 10.322, 9.544], [4.227, 7.091, 6.498], [0.634, 2.072, 6.678], [2.06, 8.692, 6.98], [9.888, 6.136, 13.053], [10.057, 0.017, 13.732], [3.64, 5.68, 10.12], [0.678, 2.408, 11.384], [3.106, 1.966, 11.06], [8.275, 8.241, 13.104], [10.15, 5.696, 7.11], [9.407, 7.486, 12.278], [1.544, 3.213, 7.416], [5.978, 0.838, 9.257], [6.539, 0.26, 5.493], [0.088, 8.867, 8.812], [5.784, 6.479, 8.475], [7.687, 3.846, 7.624], [4.573, 2.698, 7.735], [5.144, 7.354, 12.399], [4.66, 6.837, 9.576], [0.469, 8.68, 7.23], [9.09, 5.178, 5.985], [5.538, 7.33, 10.833], [5.279, 3.87, 8.65], [5.47, 8.847, 12.882], [10.352, 9.984, 6.454], [4.378, 0.616, 12.844], [0.308, 9.99, 12.424], [9.738, 0.863, 8.585], [0.51, 3.901, 11.978], [5.798, 6.813, 6.868], [8.968, 5.505, 10.107], [4.536, 1.378, 8.691], [9.944, 0.983, 6.984], [3.575, 8.362, 7.316], [0.303, 8.356, 12.291], [6.461, 5.6, 6.039], [1.838, 0.044, 12.431], [6.073, 9.755, 6.709], [6.937, 0.523, 12.975], [9.519, 5.755, 8.603], [6.605, 8.215, 6.557], [3.15, 3.108, 7.075], [6.627, 10.364, 8.125], [1.504, 2.949, 9.003], [10.481, 7.232, 6.713], [4.863, 1.856, 21.774], [10.055, 2.053, 15.947], [1.36, 8.577, 23.164], [1.358, 9.831, 21.581], [5.008, 3.057, 17.73], [6.609, 5.992, 22.064], [8.24, 2.172, 18.209], [1.363, 7.105, 21.776], [6.609, 4.617, 23.534], [8.356, 9.833, 21.581], [10.11, 5.994, 22.064], [4.862, 3.325, 23.166], [6.562, 0.411, 19.932], [1.633, 3.967, 19.44], [8.272, 9.945, 19.464], [9.485, 4.537, 15.617], [8.36, 7.108, 21.774], [2.983, 0.96, 15.535], [3.423, 8.234, 19.47], [1.363, 4.579, 21.584], [4.966, 5.862, 18.081], [1.04, 10.231, 17.857], [3.097, 6.737, 18.058], [10.194, 1.57, 17.961], [0.096, 5.922, 14.789], [3.112, 2.178, 23.592], [3.11, 4.618, 23.542], [2.204, 4.864, 17.578], [6.81, 6.739, 18.073], [10.105, 2.179, 23.591], [3.112, 7.429, 23.592], [6.571, 3.24, 19.818], [1.451, 2.389, 18.155], [6.847, 3.018, 17.146], [6.79, 5.811, 19.941], [6.61, 9.869, 23.539], [8.36, 1.86, 21.765], [4.86, 7.107, 21.772], [3.152, 10.722, 19.818], [10.108, 0.743, 22.065], [4.896, 4.259, 19.484], [6.609, 7.426, 23.591], [10.11, 7.428, 23.59], [4.866, 9.832, 21.579], [4.857, 4.58, 21.583], [3.11, 0.743, 22.064], [10.141, 3.34, 19.436], [6.192, 8.073, 16.652], [1.359, 1.855, 21.781], [5.024, 9.555, 19.548], [4.862, 8.577, 23.164], [6.726, 8.433, 19.3], [3.11, 9.87, 23.533], [8.36, 3.327, 23.16], [8.292, 4.139, 19.553], [10.213, 7.736, 15.514], [8.36, 4.585, 21.578], [6.615, 2.176, 23.588], [8.359, 8.577, 23.165], [10.108, 4.62, 23.535], [6.612, 0.74, 22.063], [1.973, 5.479, 15.338], [2.701, 3.239, 15.901], [1.644, 9.316, 19.55], [10.306, 8.631, 17.193], [3.81, 7.993, 16.689], [1.36, 3.328, 23.168], [7.555, 4.816, 17.654], [3.111, 5.99, 22.068], [10.105, 9.87, 23.536], [8.899, 10.078, 17.506], [4.913, 9.924, 17.545], [3.014, 5.632, 19.893], [4.484, 4.45, 12.316], [2.752, 2.136, 14.962], [9.945, 8.438, 19.689], [5.939, 6.152, 13.206], [0.246, 3.713, 13.622], [2.62, 2.361, 13.635], [5.587, 4.826, 13.028], [7.106, 2.923, 14.193], [9.963, 0.551, 19.895], [8.943, 7.187, 18.038], [3.386, 1.439, 17.635], [6.327, 3.843, 13.608], [4.97, 8.677, 16.853], [8.097, 9.946, 14.405], [2.286, 4.492, 16.201], [3.322, 3.041, 19.782], [6.689, 2.288, 15.355], [9.863, 5.975, 19.888], [9.615, 7.146, 19.267]]}, "notes_on_the_results": {"known_limit": "Where our DFT code holds a lanthanide's 4f shell in the core, it uses pslibrary's PAW files with an added f projector. That projector was set by agreement with VASP, so a repeat in VASP isn't wholly independent. "}, "run_times": ["melt and quench of 2 cells with the learned potential PET-MAD, 64 runs (164 atoms): 3,337 to 7,454 s each on 4 vCPUs (AMD EPYC).", "r²SCAN relaxation in our DFT code, 128 runs (164 atoms): 127 to 736 s each on 16 vCPUs (AMD EPYC, Intel Xeon).", "HSE06 single point in our DFT code, 4 runs (164 atoms): 388 to 731 s each on 16 vCPUs (AMD EPYC, Intel Xeon)."]}